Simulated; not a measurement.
{"kind": "a ferroelectric domain wall's energy and its barrier to moving", "material": "ZnO", "phase": "wurtzite (P6₃mc), whose non-polar parent has flat hexagonal layers. That phase is assumed, and needn't be the stable one, nor switch in practice", "condition": "a bulk crystal strained across its polar axis, by +2% in both directions, with c relaxed, as in a film", "wall": "180° wall on (31-40), an IDB* with a kink every 3½ cells, whose step moves those kinks", "method": "Plane-wave PAW DFT at 0 K, with no applied field and no zero-point energy, in our DFT code, whose builds are named with the runs below. The main method is r²SCAN+rVV10, on whose forces the structures were relaxed. The periodic cell has 140 sites and two walls, and is 28 Å long. Its first two vectors are the single domain's, and its third was free, under that domain's own stress, so that the energies are enthalpies. The two domains were joined at a plane and relaxed, from 3 starts. The learned potential PET-MAD then relaxed 15 shaken or shifted copies of one wall, and DFT tried 1 of the other forms that it found. The step is a climbing elastic band of 7 images, on which one wall moves by 0.79 Å to its next like place, everywhere at once. PET-MAD relaxed 4 starting paths, and DFT 2 of them, with steps that the potential proposed. All that was done again in r²SCAN and PBEsol, each from its own relaxed crystal. The values in LDA and HSE06 are single points on the main method's structures, stretched to each one's own lattice, which tend to agree better than separate relaxations would. Our DFT code's energies are on a 4×2×1 k-mesh through Γ, where the relaxations had it shifted, at a cutoff of 540 eV (510 in HSE06). Its search for lower electronic states was on for each of those points, which were closed shells, without spin. A real wall moves far more easily, by small nuclei and with the help of heat.", "numerical_checks": "In a few early wurtzites and PbTiO₃, VASP's wall energies and barriers on the same structures lay within 3% of these. In 19 walls a search three times as wide changed no energy by over 0.1%, and lowered no barrier by over 3.4 mJ/m² (7%). In short cells of 17 wurtzites and PbTiO₃ the RPA's wall energies lay 3 to 14% over r²SCAN's, and its barriers within 9%. In AgI, CuI and CuBr its energies were 25 to 290% higher, and its barriers up to 41%. In nine fluorites its energies lay within 3%, but for the Pbca wall's, which were about 10 mJ/m² (35 to 71%) lower, and its barriers were up to 54% higher. In longer cells GaN's values moved by under 1%, and the energy and barrier of PbTiO₃'s 90° wall by 1.5 and 11%.", "series": ["The 180° wall on (31-40), an IDB* with a kink every 3½ cells, whose step moves those kinks, in bulk ZnO that is strained across its polar axis, changing the biaxial strain"], "lab_check": "No measured barrier or binding energy was found, nor any directly measured wall energy, so those are unchecked. The main method met five of six marks on walls' structure and gap, which were set beforehand. At GaN's (10-10) wall one domain's Ga layers lie 7.5 pm along c from the other's N layers, against a measured 8 ± 1 (7% less), and the wall expands by 4.7 pm, against 0 ± 4, which is the miss (1.7% of the planes' spacing; Labat et al., doi:10.1021/acsnano.5b03857). That plane is lower than (11-20), as is seen. The gap there is unchanged within 0.4%, where luminescence suggests a fall of 0.55% (arXiv:1607.04036). That met its mark only barely, so small changes of a gap shouldn't be trusted. In GaN with 31% Sc, the steps between facing columns are 2% larger for the metals, and 15% smaller for N, than those imaged in a film that its authors modelled at that share (arXiv:2312.08645).", "wall_energy_mJ_per_m2": {"r²SCAN+rVV10": 174.3, "r²SCAN": 159.8, "PBEsol": 154.6, "LDA": 178.9, "HSE06": 141.5}, "barrier_to_one_step_mJ_per_m2": {"r²SCAN+rVV10": 47.1, "r²SCAN": 47.3, "PBEsol": 47.3, "LDA": 52.0, "HSE06": 48.6}, "agreement": "The methods agree on the sign of the wall's energy, and span 21% of the largest value. The methods agree on the sign of the barrier, and span 9% of the largest value.", "frame": "The wall lies in the xy plane, with the domain A above it and B below, and a step moves it upwards, so that B grows. From the non-polar parent, A's cations are shifted against its anions towards +x, and B's towards −x, and at a 90° wall both towards +z as well. A row is a line of atoms along x.", "in_r²SCAN+rVV10": {"single_domain": {"lattice_Å": {"a": 3.29, "c": 5.081}, "tensile_stress_GPa": {"a": 4.2, "c": 0.0}, "change_of_polarisation_as_the_wall_passes_by_Berry_phases_µC_per_cm2": 152.5}, "expansion_across_the_wall_pm": 6, "offset_of_A's_cation_lattice_from_B's_along_x_and_y_pm": [62, 0], "rows_across_the_wall": {"columns": "element, height above the wall (Å), shift along x (Å) from the middle of its three anions in the basal plane and the two along c", "rows": ["Zn -6.5 -0.554", "Zn -6.2 -0.554", "Zn -5.7 -0.554", "Zn -5.4 -0.553", "Zn -4.9 -0.555", "Zn -4.6 -0.553", "Zn -4.1 -0.557", "Zn -3.8 -0.554", "Zn -3.3 -0.556", "Zn -3.0 -0.547", "Zn -2.5 -0.548", "Zn -2.2 -0.539", "Zn -1.7 -0.418", "Zn -1.4 -0.540", "Zn -0.9 -0.417", "Zn -0.7 -0.409", "Zn -0.1 -0.409", "Zn 0.1 0.409", "Zn 0.7 0.409", "Zn 0.9 0.417", "Zn 1.4 0.540", "Zn 1.7 0.418", "Zn 2.2 0.539", "Zn 2.5 0.548", "Zn 3.0 0.547", "Zn 3.3 0.556", "Zn 3.8 0.555", "Zn 4.1 0.557", "Zn 4.6 0.553", "Zn 4.9 0.556", "Zn 5.4 0.553", "Zn 5.7 0.554", "Zn 6.2 0.554", "Zn 6.5 0.553", "Zn 7.0 0.554"]}, "bonds_and_charges": {"about": "An ion's neighbours are the counter-ions within 1.27 times the mean of its three shortest bonds.", "in_a_domain": {"Zn": {"ions_by_number_of_neighbours": {"4": 2}, "shortest_mean_longest_bond_Å": [1.979, 1.981, 1.987], "least_and_most_Bader_charge": [1.29, 1.29]}, "O": {"least_and_most_Bader_charge": [-1.29, -1.29]}}, "within_2.9_Å_of_the_wall": {"Zn": {"ions_by_number_of_neighbours": {"4": 14}, "shortest_mean_longest_bond_Å": [1.949, 1.982, 2.045], "least_and_most_Bader_charge": [1.29, 1.29]}, "O": {"least_and_most_Bader_charge": [-1.3, -1.29]}}, "the_same_at_the_top_of_the_step": {"Zn": {"ions_by_number_of_neighbours": {"4": 15}, "shortest_mean_longest_bond_Å": [1.937, 1.987, 2.389], "least_and_most_Bader_charge": [1.29, 1.29]}, "O": {"least_and_most_Bader_charge": [-1.3, -1.29]}}}, "step": {"wall's_area_in_the_cell_Å2": 60.3, "images'_energies_meV": [0, 62, 137, 177, 169, 177, 118, 41, 0], "share_of_the_step's_dipole_by_formal_charges": [0.0, 0.13, 0.23, 0.37, 0.53, 0.63, 0.8, 0.9, 1.0], "furthest_move": "Zn, by 0.54 Å", "order": "The cell's 2 moving rows go one after another.", "field_that_would_tilt_every_image_below_the_start_to_first_order_MV_per_cm": 13.0}}, "in_r²SCAN": {"lattice_Å": {"a": 3.3, "c": 5.1}, "tensile_stress_GPa": {"a": 4.2, "c": 0.0}, "change_of_polarisation_as_the_wall_passes_by_Berry_phases_µC_per_cm2": 152.3}, "in_PBEsol": {"lattice_Å": {"a": 3.294, "c": 5.104}, "tensile_stress_GPa": {"a": 4.1, "c": 0.0}, "change_of_polarisation_as_the_wall_passes_by_Berry_phases_µC_per_cm2": 153.9}, "band_edges": {"about": "On the k-mesh, with the potentials lined up in the middles of the domains.", "r²SCAN+rVV10": {"gap_of_a_single_domain_eV": 1.229, "gap_of_the_cell_with_walls_eV": 1.223, "shifts_of_its_valence_and_conduction_edges_eV": [0.02, 0.02]}, "HSE06": {"gap_of_a_single_domain_eV": 2.518, "gap_of_the_cell_with_walls_eV": 2.518, "shifts_of_its_valence_and_conduction_edges_eV": [0.02, 0.02]}}, "structure_in_r²SCAN+rVV10": {"about": "The atoms within 5.5 Å of the plane where the domains were joined, in Å.", "cell": [[5.081, 0.0, 0.0], [0.0, 11.864, 0.0], [0.0, 6.839, 27.786]], "atoms": ["Zn -0.310 0.359 -5.426", "O 2.784 0.359 -5.430", "Zn 2.229 2.186 -4.911", "O 0.243 2.187 -4.906", "Zn -0.310 9.028 -4.636", "O 2.784 9.026 -4.639", "Zn 2.228 -1.014 -4.120", "O 0.243 -1.011 -4.112", "Zn -0.311 5.837 -3.852", "O 2.784 5.832 -3.853", "Zn 2.228 7.655 -3.325", "O 0.243 7.659 -3.318", "Zn -0.306 2.640 -3.057", "O 2.786 2.643 -3.066", "Zn 2.233 4.464 -2.530", "O 0.245 4.466 -2.534", "Zn -0.302 -0.553 -2.259", "O 2.787 -0.558 -2.274", "Zn 2.265 1.266 -1.771", "O 0.224 1.270 -1.754", "Zn -0.303 8.121 -1.467", "O 2.787 8.114 -1.480", "Zn 2.266 9.935 -0.970", "O 0.225 9.941 -0.954", "Zn -0.271 4.949 -0.701", "O 2.765 4.931 -0.696", "Zn 2.270 6.741 -0.171", "O 0.225 6.754 -0.158", "Zn 0.267 1.732 0.172", "O 2.312 1.720 0.158", "Zn 2.808 3.525 0.701", "O -0.228 3.543 0.696", "Zn 0.271 10.402 0.972", "O 2.313 10.397 0.956", "Zn 2.840 0.352 1.468", "O -0.250 0.359 1.481", "Zn 0.272 7.208 1.771", "O 2.314 7.204 1.754", "Zn 2.839 9.027 2.261", "O -0.250 9.032 2.276", "Zn 0.304 4.010 2.530", "O 2.292 4.008 2.534", "Zn 2.843 5.834 3.057", "O -0.249 5.831 3.066", "Zn 0.309 0.818 3.326", "O 2.294 0.815 3.320", "Zn 2.848 2.637 3.851", "O -0.246 2.642 3.852", "Zn 0.310 9.488 4.122", "O 2.294 9.485 4.115", "Zn 2.847 11.310 4.638", "O -0.246 11.312 4.642", "Zn 0.309 6.289 4.911", "O 2.294 6.288 4.905", "Zn 2.847 8.114 5.429", "O -0.246 8.115 5.432"]}, "run_times": ["r²SCAN+rVV10 relaxation of the unit cell in our DFT code, with starts or steps proposed by the learned potential PET-MAD, and its Berry phases, 2 runs (4 atoms): 22 to 25 s each on 8 vCPUs (AMD EPYC).", "r²SCAN+rVV10 relaxations and elastic bands of a clean wall in our DFT code, with starts or steps proposed by the learned potential PET-MAD (140 atoms): 2,705 s on 8 vCPUs (AMD EPYC).", "r²SCAN+rVV10 single points in our DFT code, with a search for lower electronic states (140 atoms): 274 s on 8 vCPUs (AMD EPYC).", "LDA relaxation of the unit cell in our DFT code, with starts or steps proposed by the learned potential PET-MAD, and its Berry phases, 2 runs (4 atoms): 22 to 30 s each on 8 vCPUs (AMD EPYC).", "LDA single points in our DFT code, with a search for lower electronic states (140 atoms): 169 s on 8 vCPUs (AMD EPYC).", "HSE06 relaxation of the unit cell in our DFT code, with starts or steps proposed by the learned potential PET-MAD, 2 runs (4 atoms): 25 to 57 s each on 8 vCPUs (AMD EPYC).", "HSE06 single points in our DFT code, with a search for lower electronic states (140 atoms): 71 s on one H200.", "r²SCAN relaxation of the unit cell in our DFT code, with starts or steps proposed by the learned potential PET-MAD, and its Berry phases, 2 runs (4 atoms): 22 to 23 s each on 8 vCPUs (AMD EPYC).", "r²SCAN relaxations and elastic bands of a clean wall in our DFT code, with starts or steps proposed by the learned potential PET-MAD (140 atoms): 1,651 s on 8 vCPUs (AMD EPYC).", "r²SCAN single points in our DFT code, with a search for lower electronic states (140 atoms): 168 s on 8 vCPUs (AMD EPYC).", "PBEsol relaxation of the unit cell in our DFT code, with starts or steps proposed by the learned potential PET-MAD, and its Berry phases, 2 runs (4 atoms): 19 to 22 s each on 8 vCPUs (AMD EPYC).", "PBEsol relaxations and elastic bands of a clean wall in our DFT code, with starts or steps proposed by the learned potential PET-MAD (140 atoms): 2,744 s on 8 vCPUs (AMD EPYC).", "PBEsol single points in our DFT code, with a search for lower electronic states (140 atoms): 132 s on 8 vCPUs (AMD EPYC)."]}